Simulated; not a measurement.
{"formula": "SmMnO3", "space_group": "Pnma", "property": "magnetic ground state among collinear orders", "method": {"name": "r²SCAN+U (U = 1.7 eV on Mn)", "program": "our DFT code", "known_error": "On oxides and halides with a U in our tests, it told rightly whether a magnet has a net moment or is an antiferromagnet in 158 of 184, missed measured ordered moments by 0.3 μB on average, and gave an order to 10 of 11 that really have none. Its competing phases and elements may have used one too. Put on one zero, their energies agreed within 0.13 meV per atom in nine of ten, but about one magnetic run in fifty ended in another state."}, "notes": ["The moments are spins alone, and a site's is that within a sphere whose radius is about 0.4 of its atom's shortest bond.", "A label such as O2 counts that element's sites, in the structure's order.", "Sm is calculated as trivalent, with its 4f electrons held in the core, so their moment and levels are left out. Its PAW file is pslibrary's, regenerated with an added f projector that was set by agreement with VASP.", "Sm's empty 4f level may really lie below the conduction band, and narrow the gap.", "In our tests on oxides, the gap in r²SCAN with a U missed measured ones by 0.5 eV on average, and was about as often too wide as too narrow."], "caution": "Some of these results are doubtful; see the notes after them.", "values": {"magnetic_order_without_4f_moments": "ferromagnetic", "kind_of_order_is_decided_in_this_method": true, "net_moment_without_4f_moments_μB_per_formula_unit": 4.0, "magnetisation_without_4f_moments_T": 0.79, "site_moments_without_4f_moments_μB": {"Mn": 3.35, "O2": 0.04}, "list_of_orders": [{"order": "parallel spins", "energy_meV_per_magnetic_atom": 0}, {"order": "spins opposed in half of the Mn–Mn pairs at 3.75 Å, none at 3.97 Å and none at 5.36 Å", "energy_meV_per_magnetic_atom": 2.9}, {"order": "spins opposed in all of the Mn–Mn pairs at 3.75 Å, none at 3.97 Å and none at 5.36 Å", "energy_meV_per_magnetic_atom": 5.1}, {"order": "spins opposed in none of the Mn–Mn pairs at 3.75 Å, 1/4 at 3.97 Å and half at 5.36 Å", "energy_meV_per_magnetic_atom": 10.8}, {"order": "spins opposed in all of the Mn–Mn pairs at 3.75 Å, all at 3.97 Å and none at 5.36 Å", "energy_meV_per_magnetic_atom": 58}]}, "structure": {"cell": {"a": 5.867, "b": 7.503, "c": 5.365}, "sites": [["Sm", "4c", 0.0781, 0.25, 0.4833], ["Mn", "4a", 0, 0, 0], ["O", "4c", 0.4709, 0.25, 0.6004], ["O", "8d", 0.1785, 0.5492, 0.7087]], "relaxed_in": "r²SCAN+U (U = 1.7 eV on Mn)", "starting_structure": "a measured one from the Crystallography Open Database"}, "measured": ["The measured magnetic order of its Mn atoms is antiferromagnetic, in an A-type pattern, at low temperature (quoted by Choi et al., Nature Communications, 2020).", "A real order can be non-collinear, or repeat over a longer distance than any of the few arrangements that are calculated."], "ground_state": {"method": "r²SCAN+U", "program": "our DFT code", "energy_above_hull_meV_per_atom": 0}, "notes_on_the_results": {"notes": ["By their coarse meshes of k-points, the list's energies can be several meV off.", "The pairs that O bridges at over 140° are Mn–O–Mn at 3.75 Å (146°) and 3.97 Å (147°).", "This is the lowest state found from 18 collinear starts. The list's distances and energies, per Mn, are from rougher runs with fewer k-points, on the structure relaxed from parallel spins. With the two compared states relaxed and with the full k-points, the best other state of short period lies 4.5 meV per Mn higher. An order that turns over less often, as with two layers up and two down, lies closer to parallel spins, at +2.7 meV per Mn with the full k-points, but isn't counted as the best other state. The gap depends on the magnetic order: on the k-points of the final runs in r²SCAN+U, an order with opposed spins at +4.5 meV per Mn has a gap about 1.0 eV wider than the given order's. The list leaves out further states, from +21 up.", "The electrons with a U may settle in several states, and this is the lowest that a search found in this cell."]}}